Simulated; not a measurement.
{"formula": "MgRu3Si2", "space_group": "P4/mmm", "property": "plasma frequency and Fermi velocity", "method": {"name": "r²SCAN", "program": "The DFT code and BoltzTraP2 26.3.1", "known_error": "In our tests on 28 metals, its plasma frequencies missed the measured ones by 13% in the median and were mostly too high, most of all in the magnets Fe and FeSn, at 1.7 and 2.6 times the measured."}, "notes": ["BoltzTraP2 interpolated the bands from 576 irreducible k-points. The sums over the Fermi surface are at 300 K, without spin–orbit coupling. The plasma frequency is Drude's, unscreened. All electrons are taken to have one mean free path λ, which isn't calculated. Correlations that make electrons heavier are left out."], "values": {"plasma_frequency_eV": 6.25, "rms_fermi_velocity_1e5_m_per_s": 5.34, "resistivity_times_mean_free_path_1e-16_ohm_m2": 8.48, "lowest_plasma_frequency_eV": 4.44, "highest_plasma_frequency_eV": 6.97, "resistivity_times_mean_free_path_along_best_axis_1e-16_ohm_m2": 6.94, "resistivity_times_mean_free_path_along_worst_axis_1e-16_ohm_m2": 15.2}, "structure": {"cell": {"a": 2.942, "c": 9.137}, "sites": [["Mg", "1a", 0, 0, 0], ["Ru", "1d", 0.5, 0.5, 0.5], ["Ru", "2h", 0.5, 0.5, 0.1942], ["Si", "2g", 0, 0, 0.3339]], "relaxed_in": "r²SCAN", "starting_structure": "a calculated one from the Alexandria database"}, "ground_state": {"method": "r²SCAN", "program": "dft", "energy_above_hull_meV_per_atom": 33, "magnetic_order": "none"}, "notes_on_the_results": {"notes": ["The plasma frequency is 6.97 eV in the ab plane and 4.44 along c, with a root mean square of 6.25. On their own k-mesh, these sums have 0.69 states per eV and atom at the Fermi level.", "The resistivity times λ is 6.94 × 10⁻¹⁶ Ω m² in the ab plane and 15.2 along c, with a harmonic mean of 8.48."]}, "run_times": {"this_property": ["r²SCAN single point with band energies, 4 runs (6 atoms, 588 k-points): from 9 s (bands at 105 k-points) to 21 s (bands at 320 k-points) on 4 vCPUs (AMD EPYC), summing to 57 s.", "r²SCAN single point with band energies (6 atoms, 588 k-points, bands at 576 k-points): 7 s on 16 vCPUs (AMD EPYC).", "BoltzTraP2, band interpolation and Boltzmann transport, 3 runs (6 atoms, 7 bands): from 19 s (576 irreducible k-points) to 26 s (105 irreducible k-points) on 4 vCPUs (AMD EPYC), summing to 65 s.", "Together these used 10 vCPU-minutes."]}}